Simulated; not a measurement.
{"formula": "Zr3RhC", "space_group": "Cmcm", "property": "plasma frequency and Fermi velocity", "method": {"name": "r²SCAN", "program": "The DFT code and BoltzTraP2 26.3.1", "known_error": "In our tests on 28 metals, its plasma frequencies missed the measured ones by 13% in the median and were mostly too high, most of all in the magnets Fe and FeSn, at 1.7 and 2.6 times the measured."}, "notes": ["BoltzTraP2 interpolated the bands from 3770 irreducible k-points. The sums over the Fermi surface are at 300 K, without spin–orbit coupling. The plasma frequency is Drude's, unscreened. All electrons are taken to have one mean free path λ, which isn't calculated. Correlations that make electrons heavier are left out."], "structure": {"cell": {"a": 3.323, "b": 11.698, "c": 8.929}, "sites": [["Zr", "4c", 0, 0.061, 0.25], ["Zr", "8f", 0, 0.3712, 0.0611], ["Rh", "4c", 0, 0.7475, 0.25], ["C", "4a", 0, 0, 0]], "relaxed_in": "r²SCAN", "starting_structure": "a calculated one from the Open Quantum Materials Database"}, "values": {"plasma_frequency_eV": 2.74, "rms_fermi_velocity_1e5_m_per_s": 2.31, "resistivity_times_mean_free_path_1e-16_ohm_m2": 17.1, "lowest_plasma_frequency_eV": 2.06, "highest_plasma_frequency_eV": 3.51, "resistivity_times_mean_free_path_along_best_axis_1e-16_ohm_m2": 11.5, "resistivity_times_mean_free_path_along_worst_axis_1e-16_ohm_m2": 26.3}, "ground_state": {"method": "r²SCAN", "program": "dft", "energy_above_hull_meV_per_atom": 30, "magnetic_order": "none"}, "notes_on_the_results": {"notes": ["The plasma frequency is 3.51 eV along a, 2.44 along c and 2.06 along b, with a root mean square of 2.74. On their own k-mesh, these sums have 0.93 states per eV and atom at the Fermi level.", "The resistivity times λ is 11.5 × 10⁻¹⁶ Ω m² along a, 20.1 along c and 26.3 along b, with a harmonic mean of 17.1."]}, "run_times": {"this_property": ["r²SCAN single point with band energies, 11 runs (10 atoms, 288 k-points): from 9 s (bands at 88 k-points) to 31 s (bands at 1,400 k-points) on 16 vCPUs (AMD EPYC), summing to 3.9 min.", "BoltzTraP2, band interpolation and Boltzmann transport, 4 runs (10 atoms): from 3 s (7 bands, 88 irreducible k-points) to 11 s (7 bands, 1,400 irreducible k-points) on 4 vCPUs (Intel Xeon), summing to 21 s.", "BoltzTraP2, band interpolation and Boltzmann transport (10 atoms, 7 bands, 3,770 irreducible k-points): 45 s on 32 vCPUs (AMD EPYC).", "Together these used 88 vCPU-minutes."]}}